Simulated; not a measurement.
{"formula": "SrMg2Sb2", "space_group": "P-3m1", "property": "refractive index and optical absorption", "method": {"name": "r²SCAN+rVV10 by independent particles, moved to HSE06's gap, without excitons, local fields, phonons or spin–orbit coupling", "program": "dft", "known_error": "In our tests on 54 crystals with direct gaps over 1.2 eV, it missed the refractive index measured below the gap by 3% on average, while Abbe numbers were about a quarter too high, and absorption near the edge was often only half the measured."}, "notes": ["If p, d or f levels of Sb form a band edge, spin–orbit coupling mixes them, which can brighten a weak or forbidden transition, though not one that parity forbids.", "The onsets share the error of HSE06's gap. In our tests on 150 semiconductors to which it gave 1 to 4 eV, HSE06 missed the measured gap by 0.3 eV on average, and was up to about 1 eV too narrow in ionic ones.", "The remaining notes are on the crystal's structure and ground state.", "The gap in r²SCAN+rVV10 is typically 20 to 30% too narrow, by our tests.", "With spin–orbit coupling a gap in r²SCAN+rVV10 is usually too narrow, so it needn't be nearer the real one than the gap without."], "caution": "Some of these results are doubtful; see the notes after them.", "structure": {"cell": {"a": 4.709, "c": 7.818}, "sites": [["Sr", "1a", 0, 0, 0], ["Mg", "2d", "1/3", "2/3", 0.3723], ["Sb", "2d", "1/3", "2/3", 0.7429]], "relaxed_in": "r²SCAN+rVV10", "starting_structure": "a measured one from the Crystallography Open Database"}, "values": {"refractive_index_at_long_wavelengths": 2.96, "electronic_permittivity": 8.78, "refractive_index_at_589_nm": 3.53, "refractive_index_at_589_nm_by_polarisation": {"across c": 3.51, "along c": 3.57}, "birefringence_at_long_wavelengths": 0.034, "birefringence_at_589_nm": 0.06, "abbe_number": null, "onset_of_direct_absorption_at_1_per_μm_eV": 2.39, "onset_above_band_gap_eV": 0.9, "onset_of_direct_absorption_at_10_per_μm_eV": 2.57, "direct_absorption_at_589_nm_per_μm": 0, "efficiency_of_an_ideal_solar_cell_0.5_μm_thick_by_direct_absorption_percent": 8.4}, "ground_state": {"method": "r²SCAN+rVV10", "program": "dft", "energy_above_hull_meV_per_atom": 0, "magnetic_order": "none"}, "notes_on_the_results": {"notes": ["Every transition is moved up by 0.09 eV, which makes the least direct gap 2.20 eV, as in HSE06. The band gap in HSE06 is 1.50 eV, and without phonons nothing is absorbed between the two.", "The transition across r²SCAN+rVV10's least direct gap, at Γ, is forbidden or nearly so: its Kane energy 2|p|²/m is under 0.01 eV. The first transition at that point whose mean Kane energy is 1 eV or more lies 0.26 eV higher.", "The polarisations' onsets lie close together: their spread, from where one reaches 1 per μm to where all do, is 0.08 eV.", "Up to 9 eV, the mean ε₂, smoothed, has peaks of 17 at 3.5 eV and 16 at 4.5 eV.", "The mean index rises by 0.8989 from 656 to 486 nm, for an Abbe number of 2.8, which doesn't count, since the crystal absorbs at or near those wavelengths.", "Sunlight (AM1.5G) offers 29.1 mA/cm² above the band gap of 1.50 eV, of which a film 500 nm thick on a mirror, with no reflection at its front, absorbs 7.8. With only the radiative loss of a perfect absorber with that gap, a film's efficiency would be 8.4%. That counts only direct absorption. With so indirect a gap a real film also absorbs with a phonon's help, as silicon does, and could be far more efficient.", "Spin–orbit coupling, which is left out, narrows the least direct gap by 0.22 eV, and may move the onsets by as much. The absorption at 589 nm could then be much stronger."]}, "run_times": {"this_property": ["HSE06 single point with band energies (5 atoms, 144 k-points, bands at 1 k-point): 16 s on 16 vCPUs (AMD EPYC).", "r²SCAN+rVV10 single point with independent-particle optics, 2 runs (5 atoms, 144 k-points): 6 s (1 k-point for the optics, 16 empty bands) and 1.8 min (32 empty bands) on 4 vCPUs (AMD EPYC).", "Together these used 12 vCPU-minutes."]}}